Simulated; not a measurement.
{"formula": "KNi2In9", "space_group": "P6/mmm", "property": "optical response and colour of a metal", "method": {"name": "r²SCAN", "program": "dft", "known_error": "In our tests on 21 metals, its reflectance near 633 nm missed the measured one by 4 percentage points in the median, but by 19 to 28 in copper, TiN and AuAl₂, and in an earlier test by 38 in VN."}, "notes": ["The spectrum is that of independent particles, without local fields or spin–orbit coupling. The free electrons' damping isn't calculated, but taken as 0.1 eV. The transitions between bands are smeared by 0.1 eV, and their lifetimes, which would smooth peaks and dips, are left out.", "A reflectance is a flat surface's at normal incidence, and the colour is that of its mirror reflection in daylight. They and ε are means over polarisations. The film is free-standing and has that mean ε, and the sunlight is AM1.5G. The sphere is far smaller than the wavelength, and a value for a range is a mean over photon energy.", "The lowest plasmon is taken as the first energy at which ε₁ rises through zero with an ε₂ under 2, or under 5 if that zero is sharp. The strongest peak of energy loss can lie far higher. Over 8 eV ε₁ often grazes zero, so the plasmon can be many eV wide, and another zero could have counted. Its energy hasn't been tested against measurement."], "structure": {"cell": {"a": 8.742, "c": 4.339}, "sites": [["K", "1a", 0, 0, 0], ["Ni", "2c", "1/3", "2/3", 0], ["In", "3f", 0.5, 0, 0], ["In", "6m", 0.209, 0.418, 0.5]], "relaxed_in": "r²SCAN", "starting_structure": "a measured one from the Crystallography Open Database"}, "values": {"unscreened_plasma_energy_of_free_electrons_eV": 3.95, "least_unscreened_plasma_energy_over_polarisations_eV": 3.49, "polarisation_of_plasmon_and_onset": "along c", "lowest_plasmon_eV": 11.56, "interband_onset_eV": null, "reflectance_percent": {"450 nm": 68, "550 nm": 66, "633 nm": 69, "650 nm": 69}, "permittivity_at_633_nm": {"ε1": -14, "ε2": 27}, "interband_ε2": {"0.5 eV": 44, "0.75 eV": 49, "1 eV": 48, "1.25 eV": 56, "1.5 eV": 52, "2 eV": 26, "3 eV": 13, "5 eV": 4.4}, "plasmonic_quality_−ε1/ε2_at_633_nm": 0.53, "colour_CIELAB": {"L*": 85, "a*": 2, "b*": 0, "C*": 2}, "sunlight_absorbed_by_an_opaque_piece_percent": 32, "daylight_through_a_10_nm_film_percent": 18, "width_of_hyperbolic_range_eV": 0.0, "absorption_of_a_small_sphere_in_water_um2_per_um3": {"400 to 700 nm": 12, "700 to 1350 nm": 3.0}, "mean_interband_ε2_from_800_to_2500_nm": 51}, "ground_state": {"method": "r²SCAN", "program": "dft", "energy_above_hull_meV_per_atom": 11, "magnetic_order": "none"}, "notes_on_the_results": {"notes": ["The free electrons' plasma energy is 3.95 eV (3.5 across c and 4.7 along c). The plasmon is given for light polarised along c, where the crystal conducts best. That polarisation's ε₁ first rises through zero at 1.14 eV, but with an ε₂ of 29 that is too damped to count as a plasmon. The lowest zero that is sharp, or has little loss, is the plasmon at 11.56 eV.", "Up to 8 eV, the mean ε₂ of the transitions between bands has a local peak of 64 at 1.4 eV. For light polarised along c, the ε₂ of the transitions between bands is already over 1 at 0.3 eV, the lowest energy that is looked at, so no onset is given. A clear window, in which it stays under 1 just above the plasmon, is looked for only where the plasmon lies under 5 eV.", "At 633 nm, by axis, ε is −20 + 27i across c and −2.3 + 26i along c. Depending on the polarisation, it reflects 74% across c and 60% along c, a contrast of 15 points by the unrounded values.", "The absorption of a small sphere of it in water has no strong, clear peak between 0.5 and 5 eV, but rises to 104 μm² per μm³ by 5 eV. The sphere's plasmon needs ε₁ near −3.5 and a small ε₂.", "From 0.45 eV to 1.14 eV, ε₁ is negative for one polarisation and positive for another, and that is the widest of several such stretches. But to count as hyperbolic it has to be larger in size than ε₂ in both, and no such range is 0.05 eV wide. Within that stretch it comes nearest at 0.66 eV, where ε is 28 + 55i across c and −25 + 45i along c."]}, "run_times": {"this_property": ["r²SCAN single point with independent-particle optics (12 atoms, 250 k-points, 90 empty bands): 37 min on 4 vCPUs (AMD EPYC)."]}}